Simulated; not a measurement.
{"material": "amorphous SiO₂/largely crystalline HfO₂ with an oxide layer of 75% Nb and 25% Te", "family": "dipole layers between amorphous silica and largely crystalline hafnia", "design": {"dopant": "Te", "codopant": "Nb", "share": 75}, "added_cations_1e14_per_cm2": {"Nb": 5.44, "Te": 1.81}, "method": "Learned potentials made this structure. NEP89 quenched the two films, and PET-MAD relaxed them, and then, with every mass set to 25 u, melted the middle of the stack at 5000 K, held it at 3200 K for 4.5 ps, cooled it to 1400 K in 9 ps and then to 100 K, and relaxed it. r²SCAN at 500 eV (PAW, Γ point, dipole correction) then relaxed it for up to 12 steps, towards 0.12 eV/Å. Atoms tagged 0 stayed where the potentials put them, and those tagged 2 moved as one body. The undoped stacks' and crystalline oxides' values were calculated beforehand in the DFT code, with the same PAW files. A threshold shift is the vacuum step of a blank, which is the same stack with a layer of HfO₂, less this stack's.", "check_against_measurements": "This method missed its check: for six elements, differences between mean shifts were 0.32 V off, where 0.25 was allowed and predicting no change gives 0.44. That supports a large change's direction, and not its size. The other quantities are unchecked. No measured shift was compared for Nb. No measured shift was compared for Te.", "limits": "There is no silicon channel, gate metal or fixed charge, and the layer was put at the interface by hand. The potentials have no explicit long-range electrostatics. PET-MAD's energies favour large dipoles more than r²SCAN's do, so it probably exaggerates differences between layers. The slab's free faces can set its gap. The melt's height is fixed by an assumed volume for each oxide, which the added thickness mostly repeats.", "note": "This is one small glass. Its step scatters from glass to glass by 0.6 to 1.2 V, depending on the layer, so only the mean of many is a prediction. A state's shares are as the DFT code divides it among the atoms, and another division would give other shares.", "zero_of_the_shifts": "The blank only adds HfO₂ to HfO₂, which should shift nothing, yet its vacuum step lies 0.26 ± 0.05 V from that of the stack with no layer, for an unknown cause. So the zero of these shifts is unsure by about that much, and those from the blank were mostly more negative than the measured ones.", "threshold_shift_of_all_cells_V": {"mean": -0.487, "standard_error": 0.064, "cells": 126, "mean_from_the_stack_with_no_layer": -0.21}, "r2SCAN": {"vacuum_step_hafnia_less_silica_eV": -0.458, "slab_gap_eV": 2.509, "highest_filled_state_shares": {"Si": 0.0, "O": 0.95, "Hf": 0.04, "Nb": 0.0, "Te": 0.0}, "lowest_empty_state_shares": {"Si": 0.01, "O": 0.33, "Hf": 0.03, "Nb": 0.59, "Te": 0.04}, "threshold_shift_V": -0.393, "largest_force_left_eV_per_angstrom": 0.11, "dopants": {"Nb": {"effective_coordination_number": 4.6, "oxygen_bond_angstrom": 1.92, "share_of_its_oxygens_on_Si": 0.27, "share_of_its_oxygens_on_Hf": 0.62}, "Te": {"effective_coordination_number": 3.75, "oxygen_bond_angstrom": 1.984, "share_of_its_oxygens_on_Si": 0.25, "share_of_its_oxygens_on_Hf": 0.5}}, "Si_O_Si_bridges": 42, "oxygens_on_one_Si": 12, "O_O_bonds": 0}, "structure_from_the_learned_potentials": {"cell_angstrom": [10.5, 10.5, 30.0], "elements": "Si O Si O O O O O O Si O O O O Si Si O Si O Si O O O O Si O Si Si O O Si O O Si Si Si O O O Si O Si O O O Si Si Si Si O O O O O O O O O O O Si Si O O Si O O Si O O O O O O O Hf Hf O O Hf O O O Hf O O Hf O Hf O O Hf O Hf O O Hf Hf O O Hf O O Hf O O O O Hf Hf Hf O O O O O Hf O Hf O O O O O O O O Hf Hf O O O Hf Hf Hf O O O O O O Hf Hf O Nb O O Nb Nb O O O O Nb O O O O Nb O O O O Nb Te O O O O O Te", "tags": "000101000011010100011110011110011111011001010010000110010001110111100011112121111121212121212111112212112121222211122122222112111221221212221222111111111111111111111111111", "positions_angstrom": [[9.522, 5.212, 6.603], [1.116, 10.161, 7.813], [8.882, 2.516, 6.596], [2.463, 9.666, 11.85], [2.77, 6.05, 5.77], [8.187, 2.757, 12.545], [8.828, 3.955, 5.819], [6.67, 3.954, 9.169], [2.35, 8.626, 5.888], [1.227, 9.735, 6.223], [0.079, 7.884, 14.986], [0.258, 5.249, 15.368], [7.623, 1.512, 6.329], [4.151, 8.359, 10.171], [9.323, 7.994, 6.542], [3.376, 4.437, 9.343], [2.025, 3.406, 5.508], [4.542, 7.228, 9.053], [2.175, 1.933, 7.558], [2.534, 0.551, 12.694], [8.051, 0.684, 11.041], [0.829, 1.819, 9.767], [2.44, 1.917, 11.813], [5.944, 7.46, 8.234], [6.15, 8.318, 6.854], [3.866, 9.837, 18.166], [9.183, 5.084, 14.949], [10.415, 8.182, 9.573], [2.833, 0.094, 9.511], [8.635, 5.38, 7.97], [1.447, 2.0, 6.101], [3.944, 0.49, 13.458], [6.022, 2.219, 11.104], [4.605, 8.397, 17.967], [9.211, 3.893, 12.034], [1.404, 2.813, 10.948], [1.71, 0.561, 5.38], [4.229, 3.098, 9.552], [5.675, 7.749, 12.685], [3.375, 7.465, 6.338], [9.518, 6.581, 5.76], [7.179, 1.609, 12.051], [7.717, 8.217, 6.435], [4.294, 5.75, 9.694], [3.365, 7.484, 7.964], [2.111, 4.739, 6.484], [2.744, 9.182, 10.328], [8.258, 4.146, 8.945], [6.875, 0.624, 7.495], [3.033, 4.495, 7.779], [9.944, 7.774, 8.048], [5.929, 5.179, 17.086], [0.213, 3.308, 11.922], [5.924, 9.937, 6.947], [8.842, 2.826, 8.194], [9.889, 9.672, 9.968], [4.935, 7.755, 5.883], [0.576, 4.932, 6.982], [10.242, 9.147, 5.854], [1.504, 8.204, 9.866], [8.339, 10.084, 9.917], [5.755, 2.679, 9.584], [5.98, 1.523, 8.487], [9.642, 7.19, 10.646], [5.157, 1.21, 14.231], [8.817, 4.363, 10.497], [5.937, 2.676, 16.919], [1.67, 0.915, 8.711], [10.326, 1.927, 6.224], [8.086, 10.448, 8.34], [2.085, 4.158, 10.301], [7.417, 8.785, 10.378], [8.608, 8.353, 13.029], [8.641, 1.727, 17.922], [1.445, 4.655, 24.615], [9.839, 5.345, 19.811], [8.45, 6.1, 23.085], [4.851, 3.478, 20.65], [1.16, 2.548, 18.863], [10.302, 1.702, 20.202], [2.81, 5.019, 15.986], [10.305, 7.392, 19.083], [6.693, 2.264, 22.609], [10.081, 8.543, 20.578], [1.438, 2.211, 24.552], [1.31, 10.392, 16.575], [3.194, 3.507, 24.191], [9.949, 10.291, 19.365], [6.695, 3.514, 24.196], [1.557, 0.904, 20.982], [4.948, 9.905, 24.612], [3.338, 10.132, 20.349], [10.192, 7.507, 22.594], [1.891, 6.91, 19.168], [6.203, 8.704, 18.337], [8.816, 4.789, 18.039], [6.917, 7.074, 17.008], [6.426, 7.748, 20.534], [6.698, 10.234, 22.798], [8.451, 9.912, 24.61], [6.463, 2.038, 20.514], [3.198, 4.978, 22.8], [6.254, 0.852, 18.718], [5.346, 5.049, 19.278], [10.195, 10.233, 22.788], [3.444, 2.534, 16.768], [3.193, 2.257, 22.604], [1.214, 5.942, 20.819], [4.948, 0.848, 23.09], [10.198, 8.761, 24.178], [1.446, 0.845, 23.077], [10.187, 2.261, 22.598], [5.265, 5.653, 14.52], [8.062, 8.981, 20.232], [6.826, 6.467, 18.968], [8.446, 2.219, 24.561], [4.948, 6.096, 23.088], [4.893, 7.718, 16.509], [3.199, 8.759, 24.182], [6.708, 7.512, 22.603], [3.202, 7.505, 22.599], [3.2, 10.23, 22.791], [4.942, 4.657, 24.62], [3.928, 7.152, 18.791], [8.595, 6.433, 20.975], [1.448, 7.464, 24.547], [4.808, 8.874, 20.644], [8.043, 10.15, 18.565], [1.644, 3.7, 17.269], [8.458, 7.468, 24.56], [6.697, 4.985, 22.806], [4.959, 2.798, 14.37], [8.446, 0.852, 23.083], [1.447, 6.091, 23.081], [4.673, 4.125, 15.822], [4.941, 2.214, 24.565], [3.556, 1.522, 19.198], [4.953, 7.465, 24.558], [8.447, 4.662, 24.616], [10.197, 4.978, 22.796], [3.399, 4.316, 18.767], [6.703, 8.762, 24.188], [10.193, 3.508, 24.187], [1.449, 9.905, 24.602], [7.856, 3.356, 17.446], [9.203, 10.377, 15.081], [9.604, 3.522, 20.347], [8.802, 8.544, 15.027], [0.429, 0.793, 15.426], [0.528, 2.562, 16.036], [0.936, 5.248, 18.302], [1.318, 0.602, 13.755], [8.28, 1.164, 20.838], [4.71, 1.251, 17.448], [9.124, 5.015, 13.252], [6.51, 0.897, 13.346], [4.938, 0.868, 21.076], [8.388, 3.8, 15.599], [1.636, 6.735, 15.515], [1.862, 7.499, 17.096], [5.122, 0.472, 15.737], [6.799, 8.212, 15.077], [1.742, 8.735, 20.222], [5.052, 7.448, 14.326], [7.918, 7.384, 11.582], [5.229, 6.106, 20.951], [8.394, 6.406, 15.546], [3.034, 7.413, 14.41], [8.413, 8.734, 17.054], [6.825, 3.588, 19.207], [2.968, 3.058, 20.275]]}, "structure_after_r2SCAN": {"cell_angstrom": [10.5, 10.5, 30.0], "elements": "Si O Si O O O O O O Si O O O O Si Si O Si O Si O O O O Si O Si Si O O Si O O Si Si Si O O O Si O Si O O O Si Si Si Si O O O O O O O O O O O Si Si O O Si O O Si O O O O O O O Hf Hf O O Hf O O O Hf O O Hf O Hf O O Hf O Hf O O Hf Hf O O Hf O O Hf O O O O Hf Hf Hf O O O O O Hf O Hf O O O O O O O O Hf Hf O O O Hf Hf Hf O O O O O O Hf Hf O Nb O O Nb Nb O O O O Nb O O O O Nb O O O O Nb Te O O O O O Te", "tags": "000101000011010100011110011110011111011001010010000110010001110111100011112121111121212121212111112212112121222211122122222112111221221212221222111111111111111111111111111", "positions_angstrom": [[9.522, 5.212, 6.603], [1.116, 10.161, 7.813], [8.882, 2.516, 6.596], [2.449, 9.661, 11.785], [2.77, 6.05, 5.77], [8.242, 2.869, 12.484], [8.828, 3.955, 5.819], [6.67, 3.954, 9.169], [2.35, 8.626, 5.888], [1.227, 9.735, 6.223], [0.494, 7.926, 14.683], [0.676, 5.267, 14.978], [7.623, 1.512, 6.329], [4.184, 8.367, 10.162], [9.323, 7.994, 6.542], [3.395, 4.434, 9.339], [2.025, 3.406, 5.508], [4.542, 7.228, 9.053], [2.175, 1.933, 7.558], [2.732, 0.533, 12.595], [8.282, 0.821, 10.912], [0.852, 1.814, 9.769], [2.54, 1.915, 11.756], [5.944, 7.46, 8.234], [6.15, 8.318, 6.854], [4.289, 9.846, 17.811], [9.579, 5.134, 14.687], [10.473, 8.165, 9.549], [2.865, 0.092, 9.463], [8.635, 5.38, 7.97], [1.447, 2.0, 6.101], [4.259, 0.42, 13.082], [6.108, 2.175, 11.075], [5.024, 8.411, 17.604], [9.321, 3.929, 11.94], [1.468, 2.795, 10.934], [1.71, 0.561, 5.38], [4.25, 3.102, 9.568], [6.095, 7.921, 12.43], [3.375, 7.465, 6.338], [9.518, 6.581, 5.76], [7.362, 1.646, 11.945], [7.717, 8.217, 6.435], [4.297, 5.753, 9.693], [3.365, 7.484, 7.964], [2.111, 4.739, 6.484], [2.768, 9.177, 10.278], [8.258, 4.146, 8.945], [6.875, 0.624, 7.495], [3.033, 4.495, 7.779], [9.944, 7.774, 8.048], [6.279, 5.217, 16.704], [0.281, 3.249, 11.915], [5.924, 9.937, 6.947], [8.842, 2.826, 8.194], [10.0, 9.68, 9.918], [4.935, 7.755, 5.883], [0.576, 4.932, 6.982], [10.242, 9.147, 5.854], [1.569, 8.17, 9.807], [8.458, 10.113, 9.882], [5.773, 2.67, 9.587], [5.98, 1.523, 8.487], [9.718, 7.16, 10.572], [5.406, 1.153, 13.94], [8.917, 4.363, 10.421], [6.39, 2.672, 16.463], [1.67, 0.915, 8.711], [10.326, 1.927, 6.224], [8.086, 10.448, 8.34], [2.103, 4.16, 10.29], [7.533, 8.85, 10.364], [8.91, 8.407, 12.815], [9.182, 1.635, 17.463], [1.925, 4.572, 24.183], [10.31, 5.28, 19.423], [8.93, 6.017, 22.653], [5.31, 3.461, 20.227], [1.648, 2.636, 18.557], [10.766, 1.684, 19.814], [3.243, 5.048, 15.588], [10.783, 7.356, 18.734], [7.173, 2.182, 22.177], [10.578, 8.533, 20.202], [1.918, 2.129, 24.12], [1.493, 10.486, 16.626], [3.674, 3.425, 23.759], [10.425, 10.264, 19.02], [7.175, 3.432, 23.763], [2.03, 0.855, 20.557], [5.428, 9.823, 24.179], [3.791, 10.109, 19.957], [10.672, 7.424, 22.162], [2.366, 6.869, 18.79], [6.619, 8.678, 17.968], [9.29, 4.708, 17.646], [7.332, 7.061, 16.672], [6.871, 7.721, 20.137], [7.178, 10.152, 22.366], [8.931, 9.829, 24.177], [6.914, 2.034, 20.105], [3.678, 4.896, 22.367], [6.713, 0.861, 18.294], [5.789, 5.036, 18.868], [10.675, 10.151, 22.356], [3.898, 2.624, 16.447], [3.673, 2.174, 22.171], [1.709, 5.82, 20.399], [5.428, 0.766, 22.657], [10.678, 8.678, 23.745], [1.926, 0.763, 22.644], [10.667, 2.178, 22.166], [5.685, 5.696, 14.116], [8.538, 8.912, 19.867], [7.306, 6.427, 18.595], [8.926, 2.136, 24.129], [5.428, 6.014, 22.656], [5.248, 7.77, 16.12], [3.68, 8.677, 23.749], [7.188, 7.43, 22.171], [3.682, 7.423, 22.167], [3.68, 10.148, 22.359], [5.422, 4.575, 24.187], [4.399, 7.126, 18.398], [9.057, 6.326, 20.564], [1.928, 7.381, 24.115], [5.251, 8.838, 20.245], [8.51, 10.141, 18.259], [2.113, 3.761, 16.9], [8.938, 7.386, 24.128], [7.177, 4.902, 22.374], [5.213, 2.747, 13.994], [8.926, 0.77, 22.651], [1.927, 6.009, 22.649], [5.09, 4.143, 15.409], [5.421, 2.132, 24.133], [4.008, 1.553, 18.822], [5.433, 7.382, 24.126], [8.927, 4.58, 24.184], [10.677, 4.896, 22.363], [3.797, 4.398, 18.441], [7.183, 8.679, 23.755], [10.674, 3.426, 23.755], [1.929, 9.823, 24.17], [8.336, 3.279, 17.072], [9.531, 10.415, 14.844], [9.953, 3.457, 19.942], [9.207, 8.58, 14.76], [0.688, 0.852, 15.392], [0.874, 2.662, 15.796], [1.358, 5.291, 17.864], [1.719, 0.587, 13.834], [8.712, 1.093, 20.361], [5.144, 1.294, 17.118], [9.339, 5.144, 13.031], [6.821, 0.792, 13.205], [5.434, 0.824, 20.643], [8.779, 3.817, 15.247], [2.03, 6.771, 15.152], [2.336, 7.522, 16.721], [5.346, 0.426, 15.428], [7.208, 8.166, 14.802], [2.221, 8.68, 19.851], [5.405, 7.484, 14.059], [7.993, 7.407, 11.523], [5.686, 6.075, 20.54], [8.848, 6.44, 15.345], [3.427, 7.434, 14.034], [8.848, 8.726, 16.771], [7.265, 3.558, 18.754], [3.402, 3.084, 19.901]]}, "run_times": ["melt and quench of 2 cells with the learned potential PET-MAD, 64 runs (171 atoms): 3,088 to 7,959 s each on 4 vCPUs (AMD EPYC, Intel Xeon).", "r²SCAN relaxation, 128 runs (171 atoms): 127 to 1,144 s each on 16 vCPUs (AMD EPYC, Intel Xeon).", "HSE06 single point, 4 runs (171 atoms): 452 to 833 s each on 16 vCPUs (AMD EPYC, Intel Xeon)."]}